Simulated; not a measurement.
{"film": "amorphous Ga–Zn oxide (Ga:Zn = 1:5)", "defect": "one added H", "method": "Plane-wave PAW DFT in VASP 6.6.1, with the potentials In_d, Ga_d_GW, Zn, O and H, at 450 eV, in a periodic amorphous cell of about 72 metal atoms, made self-consistent at the one k-point (¼, ¼, ¼). Each run begins with a rough one in PBEsol, which in a charged cell gives a BRMIX warning, as it starts from neutral atoms. Every run is a single point at a structure that r²SCAN relaxed in our DFT code, in a cell that a learned potential had quenched. A defect's structure is a minimum from a search about one site. It needn't be the lowest there, nor its charge the stable one. The cell has one defect for about 100 O, and a uniform background cancels any charge. Its O are matched to the perfect film's by the least movement, which also names any vacant site, and a distance from the defect is from the nearest of that site and its H. r²SCAN and LAK are meta-GGAs, and HSE06 is a screened hybrid. A shift is a core electron's binding energy, as XPS sees it, less its element's mean in the perfect cell. An initial-state shift has no hole, and is that of the depth of r²SCAN's 1s level, for the metals too. A shift with the hole comes from the cost in total energy of taking an electron from one atom's O 1s, In 3d, Ga 2p or Zn 2p shell and out of the cell, while the valence electrons relax, without spin, and the atoms and the other core electrons are held. That cost less the 1s level's depth is set against its mean over eight O, or two atoms of that metal, drawn at random from the perfect cell, and the difference is added to the initial-state shift. A defect's cell is aligned with the perfect one on the levels of the half of the atoms that lie furthest from the defect. The atoms described are any hydroxyl's O, the nearest metal to any H on metal and, where electrons are trapped, the nearby metal or pair of metals whose spheres gain most s electrons in r²SCAN. Beside an H, those must also match the metals that hold the electrons in our DFT code. If that leaves no O or no metal, the most changed one is added, which is that within 4 Å whose 1s level the defect moves most, up or down. In, Ga and Zn count as bonded to O within 2.65, 2.35 and 2.5 Å, and to H within 2.45, 2.2 and 2.25, and H to O within 1.3.", "film's_making": "The film is modelled by 7 cubic, periodic and stoichiometric cells of 150 atoms, with no surface and no hydrogen of their own. A learned potential cooled each from a melt, at 30 K/ps from 1,900 to 700 K, at no pressure. Most compositions were cooled more slowly, but those like this one then tend to crystallise. 1 more of this film's cells was dropped for beginning to crystallise. r²SCAN relaxed the cells to zero pressure, though a cube keeps a shear stress of about 1 GPa, and aged them: it put a vacancy (neutral, and +2) or a proton at each O, or a hydride beside each metal atom, relaxed, undid that and relaxed again, and kept any form that was over 0.04 eV lower with no O–O or metal–metal bond. A wider search can still find lower ones. A sputtered or ALD film isn't made so, and its structure may differ.", "known_errors": "An initial-state shift can have the wrong sign beside a defect: in our first 450 or so defects, r²SCAN's hole added 0.4 to 1.0 eV at a hydroxyl, and took 0.3 to 1.0 eV from a metal with trapped electrons, 0.2 ± 0.1 from a hydride's metal and 0.1 ± 0.2 from an O beside a vacancy. Beside a charged defect that was alone, with no free carriers, the shifts would be roughly 0.2 eV higher for each positive charge and lower for each negative one, which can be 100% of them, and that isn't added. The few drawn atoms leave the zero of the shifts with a hole unsure by about 0.04 eV, or 8% of a shift of 0.5 eV. In five defects' cells, a cutoff of 600 eV or four k-points moved r²SCAN's shifts by at most 0.01 eV, or 2% of their mean size. Between gases, such shifts were within about 5% of those of PySCF with all electrons, though each metal had only two or three gases. No larger cell was tried, and no second code has repeated a film.", "lab_check": "Against hydroxyls' measured O 1s shifts in eight crystalline hydroxides and oxyhydroxides, r²SCAN's were 14% (0.16 eV) off on average, mostly too small, which passes our bar of 25%. LAK's and HSE06's were 12% off. In amorphous InGaZnO₄, ZnGa₂O₄ and ZnAl₂O₄, seven separations of O 1s from a metal's line, less the same in that metal's own oxide, were 92% (0.23 eV) off in r²SCAN, which misses that bar, though the sources themselves scatter by 0.1 to 0.3 eV. The shifts of metal–metal bonds in GaSe and InSe had the right sign and were 33% too small, but are too few for a test. No shift at a vacancy or a hydride was checked.", "series": "XPS shifts: added H atoms in amorphous Ga–Zn oxide (Ga:Zn = 1:5)", "cell": {"name": "cell 6, site 113", "atoms_with_no_defect": "Ga12 Zn60 O78", "side_Å": 12.24, "film's_density_g/cm³": 5.27}, "charge": "−1", "hydrogen_is": "a hydroxyl", "atoms_within_4_Å_of_the_defect_or_described_below,_by_their_numbers_in_this_cell,_xyz_in_Å": "H 150: 0.00 0.00 0.00; O 108: 0.81 -0.03 0.57; O 138: -1.46 -0.02 -0.93; Zn 69: 1.72 0.94 -1.23; Zn 35: -0.41 -1.38 -1.82; Ga 0: -2.28 -0.30 0.68; Zn 33: 0.08 0.92 2.22; O 129: 0.30 2.28 -0.86; Zn 27: 1.57 -1.88 0.81; O 116: -1.87 1.26 1.60; O 113: -1.68 -2.01 1.14; O 76: 0.77 -0.17 -2.82; O 97: 0.64 -2.74 -0.85; Zn 32: -1.49 2.57 -0.01; Zn 60: -2.65 0.96 -2.09; Zn 63: 0.93 3.45 0.54; O 140: 0.62 2.73 2.30; O 135: 3.54 0.31 -0.78; O 93: 1.22 -2.37 2.63; Zn 58: -0.58 -3.69 0.34; Zn 52: -0.68 -2.36 2.87; O 124: 0.12 0.03 3.94; Zn 21: 3.52 0.60 2.18; Zn 46: 1.97 -0.76 3.41", "about_this_form": ["In r²SCAN this form's highest filled level lies over the conduction edge or within 0.3 eV of it, so in a larger cell the band may take its electrons.", "Its H is bonded as at charge +1, and metals nearby trap the two further electrons. Except in Ga-rich films with no In, such forms nearly always lie over their site's form at +1 in HSE06, even with the Fermi level at the conduction edge."], "atoms": [{"line": "O 1s of atom 108", "is": "a hydroxyl's O", "neighbours_(and_how_many_O_each_metal_has)": "Zn at 2.01 Å (4 O), Zn at 2.04 Å (4 O), Zn at 2.24 Å (5 O); H at 0.987 Å", "from_the_defect_Å": 0.99, "in_the_perfect_film": "Zn at 1.87 Å (4 O), Zn at 2.00 Å (4 O), Zn at 2.02 Å (4 O), Zn at 2.12 Å (4 O)", "moved_from_there_Å": 1.47, "initial-state_shift_in_r²SCAN_eV": 0.47, "of_which_the_change_from_the_perfect_film_eV": 0.35, "shift_with_the_hole_eV": {"r²SCAN": 0.95, "LAK": 1.07, "HSE06": 0.92}}, {"line": "Zn 2p of atom 21", "is": "a metal with a share of the trapped electrons", "neighbours": "O at 1.89 and 2.11 Å; nearest metal Zn at 2.40 Å", "from_the_defect_Å": 4.18, "in_the_perfect_film": "O at 1.85, 1.87, 2.07 and 2.37 Å; nearest metal Zn at 2.76 Å", "moved_from_there_Å": 0.57, "s_electrons_gained_in_r²SCAN": 0.13, "initial-state_shift_in_r²SCAN_eV": 0.55, "of_which_the_change_from_the_perfect_film_eV": 0.14, "shift_with_the_hole_eV": {"r²SCAN": -0.32, "LAK": -0.34, "HSE06": -0.46}}, {"line": "Zn 2p of atom 46", "is": "a metal with a share of the trapped electrons", "neighbours": "O at 1.94, 2.04 and 2.08 Å; nearest metal Zn at 2.40 Å", "from_the_defect_Å": 4.01, "in_the_perfect_film": "O at 1.93, 1.94, 1.97 and 2.12 Å; nearest metal Zn at 2.85 Å", "moved_from_there_Å": 0.46, "s_electrons_gained_in_r²SCAN": 0.07, "initial-state_shift_in_r²SCAN_eV": 0.14, "of_which_the_change_from_the_perfect_film_eV": 0.2, "shift_with_the_hole_eV": {"r²SCAN": -0.61, "LAK": -0.67, "HSE06": -0.75}}], "other_atoms_within_4_Å": {"columns": "the atom (and its neighbours), its distance from the defect in Å, its initial-state shift in r²SCAN, and the change in that from the perfect film, in eV", "rows": ["O 138 (GaZn2) 1.73 -0.14 0.09", "Zn 69 (5 O, was 4 O) 2.31 -0.21 -0.43", "Zn 35 (4 O) 2.32 0.17 0.04", "Ga 0 (4 O) 2.40 0.12 0.04", "Zn 33 (4 O) 2.40 -0.05 0.06", "O 129 (Zn4) 2.45 -0.32 -0.24", "Zn 27 (4 O) 2.58 -0.01 -0.09", "O 116 (GaZn3) 2.76 0.51 -0.09", "O 113 (GaZn3) 2.85 0.04 -0.10", "O 76 (Zn4) 2.93 0.03 -0.20", "O 97 (Zn4) 2.94 0.32 -0.22", "Zn 32 (4 O) 2.97 0.23 0.03", "Zn 60 (4 O) 3.51 -0.19 0.03", "Zn 63 (4 O) 3.62 -0.24 0.06", "O 140 (GaZn2) 3.63 -0.34 0.03", "O 135 (Zn4, was Zn5) 3.63 -0.18 -0.36", "O 93 (Zn3, was Zn4) 3.74 -0.72 -0.20", "Zn 58 (4 O) 3.75 0.59 -0.01", "Zn 52 (4 O) 3.77 -0.13 -0.11", "O 124 (GaZn3) 3.94 -0.16 -0.02"]}, "initial-state_shifts_in_r²SCAN_of_the_cell's_77_O_other_than_a_hydroxyl's": {"mean_change_from_the_perfect_film_of_the_10_within_4_Å_eV": -0.13, "greatest_eV": {"here": 1.0, "at_the_same_sites_in_the_perfect_film": 0.97}, "number_over_+0.8_eV": {"here": 1, "at_the_same_sites_in_the_perfect_film": 1}}, "rough_addition_to_the_shifts_beside_the_defect_if_it_were_alone,_with_no_background_or_free_carriers,_as_a_point_charge_in_the_film's_calculated_static_permittivity_eV": -0.25, "mean_seconds_for_one_hole_on_16_vCPUs,_with_the_last_two_starting_from_r²SCAN's_orbitals": {"the start in PBEsol": 198, "r²SCAN": 256, "LAK": 297, "HSE06": 2346}, "run_times": ["r²SCAN ground state, with core levels and field gradients, in VASP, 2 runs (150 to 151 atoms): 431 to 452 s each on 16 vCPUs (AMD EPYC, Intel Xeon).", "single points with a core hole in r²SCAN, then LAK, then HSE06, in VASP, 3 runs (151 atoms): 2,274 to 3,848 s each on 16 vCPUs (AMD EPYC).", "LAK ground state, with core levels and field gradients, in VASP (151 atoms): 1,009 s on 16 vCPUs (Intel Xeon).", "HSE06 ground state, with core levels and field gradients, in VASP (151 atoms): 2,444 s on 16 vCPUs (AMD EPYC)."]}